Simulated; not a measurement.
{"formula": "V6O13", "space_group": "Fmmm", "property": "vacancy", "of": {"defect": "O vacancy", "charge": 0}, "method": {"name": "r²SCAN+U (U = 1 eV on V) supercell, relaxed in a fixed cell", "program": "dft", "known_error": ""}, "notes": ["An element's sites are numbered in the order in which the structure lists them.", "The remaining notes are on the crystal's structure and ground state.", "A real form can lie above another if it is made at high pressure or temperature. DFT can also misrank two forms, as r²SCAN puts rutile above anatase, and hcp Co above bcc.", "r²SCAN+U can choose the wrong magnetic order, or give one to a crystal that really has none.", "A U can give moments to a compound with one d electron that really has none, as it does the metal SrVO₃, and VO₂, whose ions really pair."], "caution": "The crystal's structure or ground state is in some doubt; see the notes after the results.", "values": {"formation_energy_with_its_atom_put_in_its_element_eV": null, "element_as": null, "change_of_net_moment_muB": null}, "structure": {"cell": {"a": 3.68, "b": 11.823, "c": 19.859}, "sites": [["V", "8h", 0, 0.1484, 0], ["V", "16m", 0, 0.1472, 0.1819], ["O", "4a", 0, 0, 0], ["O", "8h", 0, 0.3209, 0], ["O", "8i", 0, 0, 0.1972], ["O", "16m", 0, 0.1517, 0.0993], ["O", "16m", 0, 0.1769, 0.2983]], "relaxed_in": "r²SCAN+U (U = 1 eV on V)", "starting_structure": "a calculated one from the Materials Project"}, "ground_state": {"method": "r²SCAN+U", "program": "dft", "energy_above_hull_meV_per_atom": 14, "magnetic_order": "antiferromagnetic", "kind_of_order_is_decided_in_this_method": false}, "notes_on_the_results": {"notes": ["Its energy isn't settled. The crystal itself has a lower form, into which the defect lets it relax. With the atom put back, the supercell of 114 atoms relaxes to 4 meV per atom under the crystal, or 0.40 eV in all. There V has moved furthest, by 0.09 Å, and to within 0.1 Å the space group is Cm. In a metal, so small a gain may come from the sampling of k-points. In a supercell of 114 atoms that repeats every 8.1 Å, the calculation gave 2.79 eV for the vacancy on O4, against O₂'s fitted energy. The vacancy is set against the supercell relaxed without it, which lies 0.40 eV under the undistorted crystal. The cell's net moment changed by 1.38 μB. A lone vacancy's energy in this crystal may be very different, so nothing here counts as a value. A learned potential (PET-OMat) finds the crystal itself ready to distort, as DFT does, so DFT started from the undistorted crystal. Other minima weren't looked for, and one may be lower.", "The remaining notes are on the crystal's structure and ground state.", "The crystal lies 14 meV per atom above another structure of this formula, a measured one (COD 1542187) in space group C2/m.", "The magnetic order is undecided, since the lowest states are too close to rank with confidence.", "The crystal comes out as a metal with its U, which suits insulators: a U favours moments, and an order of charges or orbitals that would open a gap can be missed."]}, "run_times": {"this_property": ["Choice of a supercell: 1 s on 16 vCPUs (Intel Xeon).", "The learned potential PET-OMat, relaxations of a supercell with a vacancy (113 atoms, 5 defect positions): 2.7 min on 16 vCPUs (AMD EPYC).", "r²SCAN+U relaxation in a fixed cell, 6 runs (16 k-points, spin-polarised): from 4.8 min (113 atoms, 9 steps) to 37 min (113 atoms, 25 steps) on 16 vCPUs (AMD EPYC), summing to 1.7 h.", "r²SCAN+U single point, 2 runs (38 atoms, spin-polarised): 21 s (48 k-points) and 94 s (441 k-points) on 16 vCPUs (AMD EPYC).", "r²SCAN+U single point, 2 runs (147 k-points, spin-polarised): 10 min (114 atoms) and 25 min (113 atoms) on 32 vCPUs (AMD EPYC).", "Together these used 47 vCPU-hours.", "Its runs, timed or not, include those on the perfect crystal, but not any shared ones behind its element's energy."]}}